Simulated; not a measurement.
{"formula": "NaHSO4", "space_group": "P2_1/c", "property": "relaxed structure and formation energy", "method": {"name": "r²SCAN", "program": "dft", "known_error": "On oxides and halides in our tests, it missed measured formation enthalpies by 0.07 eV per atom and volumes by 1% on average. Its competing phases and elements may have used any of our builds. Put on one zero, their energies agreed within 0.13 meV per atom in nine of ten, but about one magnetic run in fifty ended in another state."}, "notes": ["A learned potential took the relaxation's first steps, and DFT finished it. No distortion of lower symmetry was looked for, except any that an order of spins or orbitals brings, so the crystal may be unstable against one.", "The hull is built from a list of measured and predicted phases of these elements, in the same method. Most of those were relaxed by a learned potential and then loosely by DFT, which in a few left the potential's cell as it was.", "A label such as O1 counts that element's sites, in the structure's order.", "The formation energy is relative to bcc Na, H₂ molecules, orthorhombic S₈ and O₂ molecules.", "Our list of phases has no other structure of this formula, so none was compared.", "The gap in r²SCAN is typically 20 to 30% too narrow, by our tests."], "structure": {"cell": {"a": 5.128, "b": 7.522, "c": 9.292, "beta": 113.06}, "sites": [["Na", "4e", 0.0132, 0.0059, 0.2968], ["H", "4e", 0.3885, 0.542, 0.6256], ["S", "4e", 0.4038, 0.2244, 0.0628], ["O", "4e", 0.2291, 0.1237, 0.5607], ["O", "4e", 0.2831, 0.067, 0.1323], ["O", "4e", 0.2983, 0.7447, 0.3349], ["O", "4e", 0.3641, 0.1698, 0.9038]], "relaxed_in": "r²SCAN", "before_relaxation": {"source": "a calculated one from the Materials Project", "space_group": "P2_1/c", "cell": {"a": 5.188, "b": 7.603, "c": 9.472, "beta": 112.36}, "sites": [["Na", "4e", 0.0131, 0.0093, 0.2985], ["H", "4e", 0.3806, 0.5385, 0.627], ["S", "4e", 0.4045, 0.2263, 0.0638], ["O", "4e", 0.2364, 0.1202, 0.5621], ["O", "4e", 0.2779, 0.0713, 0.1335], ["O", "4e", 0.3014, 0.7432, 0.3344], ["O", "4e", 0.3665, 0.1701, 0.908]]}}, "values": {"formation_energy_eV_per_atom": -1.617, "energy_above_hull_meV_per_atom": 0, "cohesive_energy_eV_per_atom": 4.15, "band_gap_eV": 6.46, "gap_is_direct": true, "least_direct_gap_eV": 6.46, "density_g_per_cm3": 2.42, "volume_Å3_per_atom": 11.78, "magnetic_order": "none", "dimensions_of_bonding": 3, "is_polar": false, "nearest_neighbours_Å": {"H–O": 1.0, "S–O": 1.45, "Na–O": 2.35}, "neighbours": {"Na": "7 O (6 at 2.35 to 2.48 and 1 at 2.96 Å) [1 more O at 3.48 Å]", "H": "1 O at 1.00 Å, facing 1 O at 1.70 Å (O–H···O 159°)", "S": "4 O at 1.45 to 1.59 Å", "O1 and O3": "1 S at 1.45 to 1.46 Å and 2 Na at 2.35 to 2.43 Å", "O2": "1 H at 1.00 Å, 1 S at 1.59 Å and 1 Na at 2.47 Å", "O4": "1 S at 1.47 Å and 2 Na at 2.48 and 2.96 Å"}, "shortest_distances_of_other_pairs_Å": {"Na–S": 3.22, "Na–Na": 3.83}, "lowest_mixture_of_other_formulas": [{"formula": "Na3(H2SO4)(HSO4)3", "space_group": "P1", "share_of_atoms": 0.667, "formation_energy_eV_per_atom": -1.514, "structure_is_by_analogy": true}, {"formula": "Na3(HSO4)(SO4)", "space_group": "P2_1/c", "share_of_atoms": 0.333, "formation_energy_eV_per_atom": -1.796, "structure_is_from": "the Materials Project"}], "energy_above_that_mixture_meV_per_atom": -9}, "measured": ["Measured on NaHSO4 (P-1): cohesive energy 651.4 kcal/mol, or 4.035 eV per atom (standard atomization enthalpy).", "Measured on NaHSO4 (P-1): cohesive energy 651.4 kcal/mol (standard atomization enthalpy).", "Measured on NaHSO4 (P-1): density 2.4 g/cm³.", "Measured on NaHSO4 (P-1): density 2440 kg/m³ (298 K).", "Measured on NaHSO4 (P-1): density 2.43 g/cm³ (298 K).", "Measured on NaHSO4 (P-1): formation enthalpy -1125.5 kJ/mol, or -1.6664 eV/atom (298 K).", "Measured on NaHSO4 (P-1): formation enthalpy -1.667 eV/atom (298 K).", "Measured on NaHSO4 (P-1): formation enthalpy -1125.5 kJ/mol (298 K)."], "notes_on_the_results": {"notes": ["Through its 7 O, Na shares edges with 3 Na and 1 S, and corners with 5 S. Through its 4 O, S shares an edge with 1 Na, and corners with 5 Na.", "The relaxed crystal is itself among the listed phases, one from the Materials Project, and the Materials Project or the COD lists a sample in its space group.", "No moments survive from a start with parallel spins.", "The band gap is direct, at Γ. The valence bands are as high at the zone-boundary point k = (0.5, 0, 0), to within 0.01 eV. Here k is in the reciprocal axes of the conventional cell."]}, "run_times": {"relaxation_and_ground_state": ["The learned potential PET-MAD, first guess at the structure, which DFT may not use (28 atoms): 15 s on 4 vCPUs (AMD EPYC).", "r²SCAN single point, 2 runs (28 atoms): 11 s (128 k-points) and 12 s (36 k-points, spin-polarised) on 16 vCPUs (AMD EPYC).", "r²SCAN relaxation (28 atoms, 36 k-points, 6 steps): 9 s on 16 vCPUs (AMD EPYC).", "r²SCAN single point with band energies, 2 runs (28 atoms, 36 k-points): 9 s (bands at 30 k-points) and 11 s (bands at 93 k-points) on 16 vCPUs (AMD EPYC).", "Together these used 15 vCPU-minutes."]}}